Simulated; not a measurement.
{"title": "CCl₄ breaking its C–Cl bond, on bare Si₀.₅Ge₀.₅(100), with buckled dimers (p(2×2))", "sort": "an etchant's dissociation", "process": "chemical etching, by neutral molecules or atoms in a vacuum, with no ions, light or solvent", "equation": "the surface + CCl₄(g) → CCl₂ (near the surface, with no covalent bond to it) + Cl (on 1 Ge) + Cl (on 1 Si)", "notation": "A star marks an atom that is bound to the rest of the solid, a dot a dangling bond, and (g) one molecule or atom in the gas.", "surface": "bare Si₀.₅Ge₀.₅(100), with buckled dimers (p(2×2)).", "molecules": ["CCl₄, carbon tetrachloride"], "series": [{"series": "A molecule breaks one of its bonds on a bare surface (the surface: bare Si₀.₅Ge₀.₅(100), with buckled dimers (p(2×2)))", "what_changes": "the etchant", "here": "CCl₄"}, {"series": "A molecule breaks one of its bonds on a bare surface (the etchant: CCl₄)", "what_changes": "the surface and its site", "here": "bare Si₀.₅Ge₀.₅(100), with buckled dimers (p(2×2))"}], "method": {"slab": "The slab was cut from the bulk crystal, with 7 atomic layers and an H-capped back. The lowest 2 layers and their H are held. For this record DFT relaxed all but the 32 held atoms of the slab's 72 (Ge₂₈Si₂₈H₁₆), in a periodic cell of 11.07 by 11.07 Å at 90° (1.22 nm²) that is 27.5 Å high. The cell's sides and the held atoms' places were set beforehand, with our DFT code, another plane-wave PAW code.", "dft": "Plane-wave PAW DFT in VASP 6.6.1, with a cutoff of 500 eV, a 2×2 mesh of k-points shifted from Γ by 0.5 and 0.5 of a step, Gaussian smearing of 0.01 eV and a dipole correction. Each gas is one molecule in a box, at the same cutoff. The PAW datasets are VASP's C_GW_new, Cl_h, Ge_GW, Ge_d, H_GW and Si, whose projectors are applied in real space on slabs. Of an element's two, the one with the d shell as valence is for its atoms in the bonds that the search named, those that leave, those bound to N, O or F before the step, and a gas's. Structures were converged on r²SCAN+rVV10's own forces, to 0.03 eV/Å unless a doubt says otherwise, by our optimiser, in which a learned potential only chooses the next point. Each energy is then a single point from a fresh start, with its total moment held at a whole number. Where a closed shell on a slab had orbitals that polarise easily, or a narrow gap, a start with opposed moments was tried too, and a triplet if that won, if the gap was narrow or, in r²SCAN+rVV10, if one atom had filled and empty levels close together. A molecule with a small gap was tried at other total moments. Other methods began from r²SCAN+rVV10's moments, and on a slab kept an open shell's total. The lowest state is given, and that search can miss a lower one. The values in HSE06-D3(BJ), rev-vdW-DF2 and RPBE are such single points on r²SCAN+rVV10's structures, and not those methods' own minima or saddles. RPBE has no dispersion term, so can put a state that dispersion binds, as it does a large adsorbed molecule, far too high. The values on a finer k-mesh are single points on the same structures. Short launches in RPBE start each run, seed its spins, and print the charges of r²SCAN+rVV10's orbitals, which they then hold still. Their energies and forces, of which VASP can warn, aren't used. HSE06's exact exchange is on VASP's coarser grid (PRECFOCK = Fast), which by an estimate puts about 1% of such cases off by 0.02 to 0.05 eV, or over 10% of a small value.", "search": "Paths were searched with the potential PET-MAD (PET-MAD-S 1.6, learned from r²SCAN without spin), with D3(BJ) added. From 16 choices of reacting atoms it relaxed 94 poses with the bonds half made, tried to climb from 16 of them to saddles, and drove the bonds from 10 other starts, and found 13 paths, repeats included. The choices were of these sorts: with only Cl drawn to Ge; with only Cl drawn to Si; with Cl drawn to Si and C to Ge; with Cl drawn to Ge and C to Si; with Cl drawn to Ge and C to Ge. 6 of the lowest paths were then tried in DFT. The record gives one that runs downhill from the gas if there is one, and otherwise the lowest, preferring those without side reactions. A lower path, or another reaction altogether, may exist. Any barrier between the gas and the path's start wasn't searched for in DFT. Beside those counts, a second search from 40 new starts, with another learned potential, offered DFT two further paths. The path that is given came from it. The lowest product was sought from poses of the whole gas, and then by 210 relaxations in another learned potential, with the fragments set down at random sites or as in like cases' products. DFT relaxed 4 of the forms that those searches gave. The times that are listed leave out those searches' runs on the potentials.", "zero_point_terms": "They are harmonic, from the vibrations of 9 atoms at and around the reacting bonds, with all the others held. DFT's are from central differences of 0.03 Å, which soften the turning of an X–H, so that a free H₂'s or HF's reads up to about 200i cm⁻¹. "}, "known_errors": ["This sort of step hasn't been checked against measurements. Where 17 saddles from the same search were set against experiments, mostly for small molecules on silicon and metals, r²SCAN+rVV10's energy from the gas was off by 0.38 eV on average (70% of their mean size), and too low in 16. These checks, and any counts of repeated searches, are from calculations in our DFT code, another code. The quickest 26 of 28 steps that were searched afresh in both codes had the same sort of outcome, though in one a search found only a part of the path. Their r²SCAN+rVV10 barriers and other energies differed by a mean 0.018 eV (under 2%), and by at most 0.05 eV but for two reaction energies (0.13 and 0.28 eV), whose searches probably found different products. The other 2 weren't compared.", "In a random 44 steps with a whole barrier, a harder search from another seed moved that by a mean 0.04 eV (3%), and lowered no highest saddle by over 0.05 eV, but in two it found only a barrier 0.3 or 0.5 eV (5 or 48%) higher. Of eight with a partial or stray path, it lowered one by 1.05 eV (75% of those barriers' mean). Of 11 with no barrier, it gave a saddle in one. ", "Energies are electronic ones, extrapolated to no smearing, with no zero-point, thermal or entropy terms and no spin–orbit coupling. They hold for this slab and coverage, and the slab's size wasn't varied for this case."], "doubts": ["The alloy is one random arrangement, with each layer half Ge and every dimer Si–Ge, whereas Ge gathers at a real face.", "Some of these results are doubtful; see the notes after them."], "reacting_bonds": {"mechanism_searched": "One C–Cl bond parts. The halves were drawn towards open atoms of the surface, but are free to end anywhere, or to part further.", "site_and_mechanism": "with only Cl drawn to Si", "bonds_to_break": ["Cl74–C73"], "pairs_that_the_search_drew_together": ["Si49–Cl74"]}, "outcome": "No barrier was found along this path. DFT followed it downhill to the reacted state. It starts 0.30 eV below the reactants apart, with the gas's nearest atom 3.6 Å from one of the surface's. The gas can also stay whole, as the adsorbed complex, and the barrier from that is unknown. The lowest product found with no other bond of the gas parted is CCl₃ (on 1 Ge) + Cl (on 1 Si).", "values": [{"quantity": "barrier from the path's start to its end", "definition": "No saddle was found, in r²SCAN+rVV10. The other methods didn't test that.", "eV": {"r²SCAN+rVV10": 0.0}}, {"quantity": "adsorption energy", "definition": "The energy of the adsorbed complex less that of the reactants apart. It's negative where the gas binds, before any of its bonds parts. In that state it already has a chemical bond to the surface (Si51–Cl75 at 2.28 Å). Only places near the reacting sites were searched.", "eV": {"r²SCAN+rVV10": -0.49, "HSE06-D3(BJ)": -0.38, "rev-vdW-DF2": -0.44, "RPBE": 0.27, "r²SCAN+rVV10 on a finer k-mesh": -0.49}, "agreement": "The slab's 3 methods with dispersion agree on the sign, and span 0.11 eV, or 22% of r²SCAN+rVV10's value. RPBE, without dispersion, has the opposite sign to r²SCAN+rVV10.", "zero_point_term_to_add_eV": {"r²SCAN+rVV10": -0.01}}, {"quantity": "reaction energy", "definition": "The energy of the path's end less that of the reactants apart. It's negative where the step releases energy. The product is the minimum in which this path ends, and may not be the lowest.", "eV": {"r²SCAN+rVV10": -1.78, "HSE06-D3(BJ)": -1.73, "rev-vdW-DF2": -1.4, "RPBE": -1.09, "r²SCAN+rVV10 on a finer k-mesh": -1.79}, "agreement": "The slab's 3 methods with dispersion agree on the sign, and span 0.38 eV, or 21% of r²SCAN+rVV10's value. RPBE, without dispersion, has the same sign as r²SCAN+rVV10.", "zero_point_term_to_add_eV": {"r²SCAN+rVV10": -0.04}}, {"quantity": "reaction energy to the lowest product found", "definition": "The energy of the same bond's splitting, to the lowest product of a separate search over sites and conformers, which a learned potential proposed and DFT relaxed. No path to that product was calculated. This case's series take this value. In it C73 is bonded to Cl76, Cl77, Cl75 and Ge50; Cl74 is bonded to Si53.", "eV": {"r²SCAN+rVV10": -3.62, "HSE06-D3(BJ)": -3.69, "rev-vdW-DF2": -3.22, "RPBE": -2.3, "r²SCAN+rVV10 on a finer k-mesh": -3.63}, "agreement": "The slab's 3 methods with dispersion agree on the sign, and span 0.47 eV, or 13% of r²SCAN+rVV10's value. RPBE, without dispersion, has the same sign as r²SCAN+rVV10."}], "states": {"about": "All of these are r²SCAN+rVV10's, unless a key names another method. An atom's number is its place in the cell, and a bonded neighbour is any atom within about 1.3 times the sum of the covalent radii, which at a saddle can be a mere contact. Energies count from the surface before the step, with any arriving gas far away. A slab's gap and edges are those of the whole thin slab at its k-points, surface states and underside included, so they aren't the material's own. Those points omit Γ, so they can overstate even the slab's gap, and serve only to compare states. Where a molecule has no bound empty level, its LUMO is a state of its box. The dipole is the whole cell's, and is positive where its positive end is on top. Bader's charges are left out where their basins were doubtful, and on a slab with covalent bonds between like atoms, where their signs can mislead. Hirshfeld's are on another scale, and are usually several times smaller. ", "in_order": [{"state": "the surface before the step", "is": "a minimum", "bonded_neighbours_Å": {"Si49": "Si42 2.34, Ge41 2.37, Ge52 2.46"}, "hirshfeld_charges_e": {"Si49": 0.09}, "gap_eV": {"r²SCAN+rVV10": 0.57, "HSE06-D3(BJ)": 0.92}, "band_edges_from_the_vacuum_eV": {"r²SCAN+rVV10": {"highest_filled": -5.29, "lowest_empty": -4.72}, "HSE06-D3(BJ)": {"highest_filled": -5.43, "lowest_empty": -4.51}}, "dipole_e_Å": -0.2}, {"state": "the arriving gas", "is": "a molecule of CCl₄", "lengths_Å": {"Cl74–C73": 1.77}, "bonded_neighbours_Å": {"C73": "Cl77 1.77, Cl76 1.77, Cl74 1.77, Cl75 1.77", "Cl74": "C73 1.77"}, "hirshfeld_charges_e": {"C73": 0.11, "Cl74": -0.03}, "homo_lumo_gap_eV": {"r²SCAN+rVV10": 5.34, "HSE06-D3(BJ)": 6.58}}, {"state": "the adsorbed complex", "is": "a minimum off the path, the lowest that was found with the gas whole, which may lie at another site", "energy_eV": -0.49, "lengths_Å": {"Cl74–C73": 1.75, "Cl75–Si51": 2.28, "Cl74–Ge50": 3.0}, "bonded_neighbours_Å": {"Ge50": "Si53 2.41, Si47 2.44, Si42 2.47", "Si51": "Cl75 2.28, Si43 2.35, Ge44 2.41, Ge56 2.53", "C73": "Cl77 1.73, Cl76 1.73, Cl74 1.75, Cl75 2.08", "Cl74": "C73 1.75", "Cl75": "C73 2.08, Si51 2.28"}, "hirshfeld_charges_e": {"Ge50": -0.09, "Si51": 0.07, "C73": 0.08, "Cl74": 0.01, "Cl75": 0.03}, "gap_eV": {"r²SCAN+rVV10": 0.61, "HSE06-D3(BJ)": 0.95}, "dipole_e_Å": 0.07, "other_bonds_since_the_reactants": "Si51–Cl75 formed"}, {"state": "the path's start", "is": "no minimum, but the point from which DFT's free relaxation began, as the potential's search placed it", "energy_eV": -0.3, "lengths_Å": {"Cl74–C73": 1.79, "Si49–Cl74": 3.59}}, {"state": "the path's end", "is": "a minimum", "energy_eV": -1.78, "lengths_Å": {"Cl74–C73": 4.17, "Si49–Cl74": 2.07}, "bonded_neighbours_Å": {"Si49": "Cl74 2.07, Si42 2.37, Ge41 2.41, Ge52 2.47", "C73": "Cl77 1.72, Cl75 1.73", "Cl74": "Si49 2.07"}, "hirshfeld_charges_e": {"Si49": 0.1, "C73": -0.04, "Cl74": -0.1}, "gap_eV": {"r²SCAN+rVV10": 0.67, "HSE06-D3(BJ)": 1.05}, "dipole_e_Å": -0.52, "other_bonds_since_the_reactants": "Ge52–Cl76 formed, and C73–Cl76 parted"}]}, "structures": {"about": "Positions in Å of the reacting groups and the atoms that hold them, with the vacuum along +z. The minima and saddles are r²SCAN+rVV10's. The slab is periodic in its plane, so two bonded atoms may be printed a cell apart.", "the path's start": "Ge41 4.07 3.99 14.06; Si42 7.02 6.89 13.87; Si49 6.19 4.86 14.68; Ge52 7.91 3.33 15.57; C73 5.36 7.04 19.15; Cl74 4.84 5.97 17.81; Cl75 5.09 8.72 18.68; Cl76 7.07 6.77 19.48; Cl77 4.40 6.66 20.59", "the path's end": "Ge41 4.13 4.00 14.01; Si42 7.03 6.91 13.88; Si49 5.96 5.15 15.06; Ge52 7.73 3.43 15.10; C73 8.63 4.80 19.66; Cl74 5.53 5.69 17.01; Cl75 8.86 6.28 18.80; Cl76 8.27 2.93 17.16; Cl77 7.04 4.78 20.33"}, "notes_on_the_results": {"doubts": ["By the path's end, C73–Cl76 parted too. The search didn't ask for that, and the energies include it."]}, "run_times": ["search for the step's paths with the learned potential PET-MAD and D3(BJ) (77 atoms): 2,323 s on 16 vCPUs (AMD EPYC).", "starts for a second search with the learned potential PET-MAD and D3(BJ) (77 atoms): 137 s on 8 vCPUs (Intel Xeon).", "searches for saddles and their ends with a learned potential, and not DFT (77 atoms): 236 s on one shared H100.", "single points on a second search's paths with the learned potential PET-MAD and D3(BJ) (77 atoms): 49 s on 4 vCPUs (Intel Xeon).", "r²SCAN+rVV10 relaxation in VASP, with the learned potential PET-MAD choosing the steps, 9 runs (72 to 77 atoms): 316 to 1,113 s each on 32 vCPUs (AMD EPYC, Intel Xeon).", "r²SCAN+rVV10 single point in VASP, after a rough start in RPBE, 15 runs (72 to 77 atoms): 1,145 to 6,153 s each on 32 vCPUs (AMD EPYC, Intel Xeon).", "r²SCAN+rVV10 relaxation of a molecule in VASP, with the learned potential PET-MAD choosing the steps (5 atoms): 135 s on 8 vCPUs (AMD EPYC).", "r²SCAN+rVV10 single point of a molecule in VASP, after a rough start in RPBE, 2 runs (5 atoms): 59 to 155 s each on 8 vCPUs (AMD EPYC).", "r²SCAN+rVV10 search for saddles and their ends in VASP, with the learned potential PET-MAD choosing the steps (77 atoms): 26,348 s on 32 vCPUs (Intel Xeon).", "rev-vdW-DF2 single point in VASP, after a rough start in RPBE, 4 runs (72 to 77 atoms): 630 to 1,426 s each on 16 vCPUs (AMD EPYC).", "RPBE single point in VASP, after a rough start in RPBE, 4 runs (72 to 77 atoms): 449 to 661 s each on 16 vCPUs (AMD EPYC).", "HSE06-D3(BJ) single point in VASP, after a rough start in RPBE, 4 runs (72 to 77 atoms): 1,708 to 4,362 s each on 32 vCPUs (AMD EPYC, Intel Xeon).", "rev-vdW-DF2 single point of a molecule in VASP, after a rough start in RPBE (5 atoms): 35 s on 8 vCPUs (AMD EPYC).", "RPBE single point of a molecule in VASP, after a rough start in RPBE (5 atoms): 22 s on 8 vCPUs (AMD EPYC).", "HSE06-D3(BJ) single point of a molecule in VASP, after a rough start in RPBE (5 atoms): 29 s on 8 vCPUs (AMD EPYC).", "r²SCAN+rVV10 force constants by finite differences in VASP, 3 runs (72 to 77 atoms): 3,070 to 5,253 s each on 32 vCPUs (AMD EPYC).", "r²SCAN+rVV10 force constants by finite differences in VASP (5 atoms): 765 s on 8 vCPUs (AMD EPYC)."]}